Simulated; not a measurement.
{"formula": "WMnAs2", "space_group": "Pmn2_1", "property": "plasma frequency and Fermi velocity", "method": {"name": "r²SCAN", "program": "The DFT code and BoltzTraP2 26.3.1", "known_error": "In our tests on 28 metals, its plasma frequencies missed the measured ones by 13% in the median and were mostly too high, most of all in the magnets Fe and FeSn, at 1.7 and 2.6 times the measured."}, "notes": ["BoltzTraP2 interpolated the bands from 660 irreducible k-points. The sums over the Fermi surface are at 300 K, without spin–orbit coupling. The plasma frequency is Drude's, unscreened. All electrons are taken to have one mean free path λ, which isn't calculated. Correlations that make electrons heavier are left out.", "These are the figures of the magnetic order that is given, and can change much with that order.", "The remaining notes are on the crystal's structure and ground state.", "r²SCAN can give a metal moments that are too large, or that the real one lacks, and can choose the wrong order."], "structure": {"cell": {"a": 3.401, "b": 5.956, "c": 6.367}, "sites": [["W", "2a", 0, 0.2474, 0], ["Mn", "2a", 0, 0.747, 0.1195], ["As", "2a", 0, 0.0517, 0.3842], ["As", "2a", 0, 0.5498, 0.7332]], "relaxed_in": "r²SCAN", "starting_structure": "a calculated one from the Open Quantum Materials Database"}, "values": {"plasma_frequency_eV": 1.84, "rms_fermi_velocity_1e5_m_per_s": 2.87, "resistivity_times_mean_free_path_1e-16_ohm_m2": 43.9, "lowest_plasma_frequency_eV": 1.75, "highest_plasma_frequency_eV": 1.95, "resistivity_times_mean_free_path_along_best_axis_1e-16_ohm_m2": 40.6, "resistivity_times_mean_free_path_along_worst_axis_1e-16_ohm_m2": 48.0, "spin_polarisation_of_current_percent": -11}, "ground_state": {"method": "r²SCAN", "program": "dft", "energy_above_hull_meV_per_atom": 83, "magnetic_order": "ferromagnetic"}, "notes_on_the_results": {"notes": ["The plasma frequency is 1.95 eV along a, 1.81 along c and 1.75 along b, with a root mean square of 1.84.", "The resistivity times λ is 40.6 × 10⁻¹⁶ Ω m² along a, 43.8 along c and 48.0 along b, with a harmonic mean of 43.9.", "The mean plasma frequency is 1.23 eV for the majority spin and 1.37 eV for the minority spin, which add in squares. In these sums the two spins have 0.13 and 0.13 states per eV and atom, with root-mean-square velocities of 2.69 and 3.04 × 10⁵ m/s. With one relaxation time, the current's spin polarisation is 11%, in favour of the minority spin."]}, "run_times": {"this_property": ["r²SCAN single point with band energies, 5 runs (8 atoms, 672 k-points, spin-polarised): from 26 s (bands at 112 k-points) to 49 s (bands at 320 k-points) on 16 vCPUs (AMD EPYC), summing to 3.1 min.", "BoltzTraP2, band interpolation and Boltzmann transport, 3 runs (8 atoms, 8 bands): from 5 s (112 irreducible k-points) to 8 s (660 irreducible k-points) on 4 vCPUs (AMD EPYC), summing to 19 s.", "Together these used 51 vCPU-minutes."]}}